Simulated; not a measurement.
{"formula": "Zn2GaO2N", "space_group": "Cmc2_1", "property": "Pockels effect", "method": {"name": "r²SCAN perturbation theory for χ⁽²⁾, the Raman tensors, the Born charges and the vibrations at Γ, in a clamped cell at 0 K and at low optical frequency", "program": "The DFT code, with our own scripts for combining those by Veithen, Gonze and Ghosez's formula", "known_error": "In our tests on ten bulk crystals with gaps over 1.5 eV in r²SCAN, a main entry was typically 16% from the measured one and 0.6 to 1.3 times it, but three or four times off against films of AlN and GaN, and other entries were rougher."}, "notes": ["r is in Voigt's notation, with x, y and z along a, b and c. Symmetry gives the entries that aren't listed, and all change sign in the inverted crystal.", "Each largest value is over all polarisations of the light and directions of the field. The field's sense, which isn't given, is the one that makes r positive, and its parts' signs follow that.", "A field E changes the refractive index n by −n³rE/2.", "r²SCAN can make the gap of an oxide of Zn far too narrow and the electrons' response too large, as in our tests it made ZnO's d₃₃ three times what Zu et al. (arXiv:2304.14532) measured.", "The remaining notes are on the crystal's structure and ground state.", "The gap of an oxide of Zn, Cd, In or tetravalent Sn in r²SCAN is often half the real one."], "structure": {"cell": {"a": 9.607, "b": 5.59, "c": 5.229}, "sites": [["Zn", "8b", 0.1613, 0.1707, 0], ["Ga", "4a", 0, 0.3443, 0.4941], ["O", "8b", 0.1602, 0.1729, 0.6118], ["N", "4a", 0, 0.3433, 0.1331]], "relaxed_in": "r²SCAN", "starting_structure": "a calculated one from the Alexandria database"}, "values": {"largest_r_pm_per_V": 1.18, "largest_n3r_pm_per_V": 12.2, "largest_n3r_over_the_permittivity_along_the_field_pm_per_V": 1.15, "of_the_largest_r": {"light_polarised": "along a", "field": "along c", "electrons_part_pm_per_V": 0.6, "ions_part_pm_per_V": 0.58, "clamped_permittivity_along_the_field": 10.6, "vibrations_that_give_most": [{"frequency_cm-1": 370, "part_pm_per_V": 0.25, "kinetic_energy": "85% on O"}, {"frequency_cm-1": 555, "part_pm_per_V": 0.14, "kinetic_energy": "92% on O"}, {"frequency_cm-1": 265, "part_pm_per_V": 0.13, "kinetic_energy": "50% on Ga and 46% on Zn"}]}, "of_the_largest_n3r": {"light_polarised": "along c", "field": "along c", "refractive_index": 2.191, "r_pm_per_V": 1.16, "electrons_part_pm_per_V": 1.18, "ions_part_pm_per_V": -0.02, "vibrations_that_give_most": [{"frequency_cm-1": 370, "part_pm_per_V": -0.4, "kinetic_energy": "85% on O"}, {"frequency_cm-1": 629, "part_pm_per_V": 0.32, "kinetic_energy": "88% on N"}]}, "r_pm_per_V": {"r13": 1.18, "r33": -1.16, "r23": 1.08, "r51": 0.78, "r42": 0.76}, "electrons_parts_pm_per_V": {"r13": 0.6, "r33": -1.18, "r23": 0.54, "r51": 0.58, "r42": 0.52}, "ions_parts_pm_per_V": {"r13": 0.58, "r33": 0.02, "r23": 0.55, "r51": 0.2, "r42": 0.24}, "refractive_indices_for_light_polarised": {"along a": 2.15, "along b": 2.164, "along c": 2.191}}, "ground_state": {"method": "r²SCAN", "program": "dft", "energy_above_hull_meV_per_atom": 18, "magnetic_order": "none"}, "notes_on_the_results": {"notes": ["The electrons' response keeps r²SCAN's own gap, which is about 1.6 eV on its k-mesh, though a mesh can miss the band edges. The cell is clamped, as above its acoustic resonances, so the part that a piezoelectric strain adds is left out.", "The ratio of n³r to the clamped permittivity along the field is largest for about the same light and field as n³r."]}, "run_times": {"this_property": ["r²SCAN DFPT Raman tensors and χ⁽²⁾ with their ground state (12 atoms, 80 k-points, 8×8×8 k-mesh for the density and further k-points of its own for the field's response): 4.1 min on 16 vCPUs (AMD EPYC).", "r²SCAN DFPT Γ-point phonons, permittivity and Born charges with their ground state (12 atoms, 5×5×5 k-mesh, further k-points of its own for the field's response): 4.1 min on 4 vCPUs (Intel Xeon Platinum 8488C).", "Together these used 82 vCPU-minutes."]}}